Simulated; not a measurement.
{"material": "amorphous BeHfO₃ on GaN", "family": "amorphous insulators on GaN and silicon carbide", "design": {"channel": "GaN", "host": "Be", "guest": "Hf", "share": 0.5, "nitrogen": 0}, "what": "one periodic stack of amorphous BeHfO₃ and GaN(0001), with two interfaces", "formula": "Be24Ga120Hf24H18N120O81", "method": "Quenched from the melt with the learned potential PET-MAD, and partly relaxed in r²SCAN with the channel's inner planes held. The barriers use this stack's line-up, HSE06 edges for the channel, and dielectric-dependent PBE0 edges for the vibrating glass. The channel is two mirrored halves, whose backs are capped with hydrogen and face each other across a gap.", "check_against_measurements": {"summary": "Barriers for holes were compared with 18 photoemission values from three groups, mostly of simple oxides on GaN. A change of insulator within one group's values was 0.63 eV off, against 1.03 eV for predicting no change, but among the metal oxides alone it was hardly better than predicting no change. Barriers for electrons failed the same check (1.6 eV off, no better than no change), and oxynitrides, the interface's own dipole and the other properties are unchecked.", "properties": {"barrier for holes": {"bar": "missed, with an error in a change of 0.63 eV, where 0.5 was allowed and predicting no change gives 1.03", "least_change_taken_as_resolved": "0.65 eV"}}, "failed": {"barrier for electrons": "an error in a change of 1.63 eV, against a bar of 0.50 and 1.60 for predicting no change"}}, "known_limit": "Against 12 measured cases on GaN and SiC, ten of this method's conduction edges were within about 0.8 eV, as often high as low. MgO's was about 3 eV too low, and that of an oxide of Al and Ti 1.5 eV too high. So a change in the barrier for electrons between insulators was no better than predicting none.", "caveats": ["By our own rule, a cell is partly crystallised if its cations' strongest Bragg peak is over half a perfect crystal's. Glassy ones have 0.15 to 0.4 of it, and some lie between.", "The hybrid's gaps of these glasses can miss those of real films by about 2 eV either way. Silica's is 9.9 eV against a measured 8.9 (Afanas'ev and Stesmans, 2000), and MgO's barriers on GaN are 2.3 eV for holes and 0.1 for electrons, against a measured 1.2 and 2.8 (Supardan and colleagues, 2019)."], "against_photoemission": "This very pair wasn't compared. In the check's HfO₂ on GaN, the barrier for holes is 0.31 eV above the median of 2 series of measurements (whose values span 1.3 eV). This design may miss by another amount.", "quench_ps": 14.1, "partly_crystallised": false, "strongest_bragg_peak_of_the_cations": 0.144, "barriers_ev": {"electrons": 2.336, "holes": 1.055}, "r2scan_gap_at_one_k_point_ev": 2.413, "largest_force_left_ev_angstrom": 0.132, "structure_from_learned_potential": {"lattice_angstrom": [[9.567, 5.524, 0.0], [-9.567, 5.524, 0.0], [0.0, 0.0, 44.094]], "sites_fractional": [["Ga", 0.0037, 0.4996, 0.6375], ["Ga", 0.1633, 0.8287, 0.6343], ["Ga", 0.9991, 0.0074, 0.6349], ["Ga", 0.1687, 0.3337, 0.6365], ["Ga", 0.3317, 0.6637, 0.6349], ["Ga", 0.3283, 0.1646, 0.6348], ["Ga", 0.4997, 0.5005, 0.6328], ["Ga", 0.6693, 0.8364, 0.6347], ["Ga", 0.4995, 0.9982, 0.6346], ["Ga", 0.6707, 0.333, 0.6402], ["Ga", 0.8235, 0.6652, 0.6378], ["Ga", 0.8294, 0.1638, 0.6382], ["N", 0.1658, 0.6642, 0.6207], ["N", 0.3305, 0.9985, 0.6214], ["N", 0.1678, 0.1703, 0.6202], ["N", 0.3317, 0.4987, 0.6201], ["N", 0.4986, 0.8307, 0.621], ["N", 0.502, 0.3296, 0.6228], ["N", 0.6652, 0.6684, 0.6203], ["N", 0.832, 0.0027, 0.6205], ["N", 0.6658, 0.1672, 0.6223], ["N", 0.8359, 0.503, 0.624], ["N", 0.995, 0.8337, 0.6235], ["N", 0.9987, 0.3308, 0.6235], ["Ga", 0.1664, 0.6657, 0.5769], ["Ga", 0.3332, 0.9999, 0.5771], ["Ga", 0.167, 0.1677, 0.5767], ["Ga", 0.3325, 0.4996, 0.5767], ["Ga", 0.4998, 0.8327, 0.577], ["Ga", 0.5011, 0.332, 0.5778], ["Ga", 0.6671, 0.6674, 0.5766], ["Ga", 0.8331, 0.001, 0.577], ["Ga", 0.6673, 0.1675, 0.578], ["Ga", 0.8336, 0.5003, 0.5787], ["Ga", 0.9986, 0.8332, 0.578], ["Ga", 0.9997, 0.3327, 0.5783], ["N", 0.0, 0.5, 0.5629], ["N", 0.1667, 0.8333, 0.5629], ["N", 0.0, 0.0, 0.5629], ["N", 0.1667, 0.3333, 0.5629], ["N", 0.3333, 0.6667, 0.5629], ["N", 0.3333, 0.1667, 0.5629], ["N", 0.5, 0.5, 0.5629], ["N", 0.6667, 0.8333, 0.5629], ["N", 0.5, 0.0, 0.5629], ["N", 0.6667, 0.3333, 0.5629], ["N", 0.8333, 0.6667, 0.5629], ["N", 0.8333, 0.1667, 0.5629], ["Ga", 0.0, 0.5, 0.5185], ["Ga", 0.1667, 0.8333, 0.5185], ["Ga", 0.0, 0.0, 0.5185], ["Ga", 0.1667, 0.3333, 0.5185], ["Ga", 0.3333, 0.6667, 0.5185], ["Ga", 0.3333, 0.1667, 0.5185], ["Ga", 0.5, 0.5, 0.5185], ["Ga", 0.6667, 0.8333, 0.5185], ["Ga", 0.5, 0.0, 0.5185], ["Ga", 0.6667, 0.3333, 0.5185], ["Ga", 0.8333, 0.6667, 0.5185], ["Ga", 0.8333, 0.1667, 0.5185], ["N", 0.1667, 0.6667, 0.504], ["N", 0.3333, 1.0, 0.504], ["N", 0.1667, 0.1667, 0.504], ["N", 0.3333, 0.5, 0.504], ["N", 0.5, 0.8333, 0.504], ["N", 0.5, 0.3333, 0.504], ["N", 0.6667, 0.6667, 0.504], ["N", 0.8333, 1.0, 0.504], ["N", 0.6667, 0.1667, 0.504], ["N", 0.8333, 0.5, 0.504], ["N", 0.0, 0.8333, 0.504], ["N", 1.0, 0.3333, 0.504], ["Ga", 0.1667, 0.6667, 0.4596], ["Ga", 0.3333, 1.0, 0.4596], ["Ga", 0.1667, 0.1667, 0.4596], ["Ga", 0.3333, 0.5, 0.4596], ["Ga", 0.5, 0.8333, 0.4596], ["Ga", 0.5, 0.3333, 0.4596], ["Ga", 0.6667, 0.6667, 0.4596], ["Ga", 0.8333, 1.0, 0.4596], ["Ga", 0.6667, 0.1667, 0.4596], ["Ga", 0.8333, 0.5, 0.4596], ["Ga", 0.0, 0.8333, 0.4596], ["Ga", 1.0, 0.3333, 0.4596], ["N", 0.0, 0.5, 0.4451], ["N", 0.1667, 0.8333, 0.4451], ["N", 0.0, 0.0, 0.4451], ["N", 0.1667, 0.3333, 0.4451], ["N", 0.3333, 0.6667, 0.4451], ["N", 0.3333, 0.1667, 0.4451], ["N", 0.5, 0.5, 0.4451], ["N", 0.6667, 0.8333, 0.4451], ["N", 0.5, 0.0, 0.4451], ["N", 0.6667, 0.3333, 0.4451], ["N", 0.8333, 0.6667, 0.4451], ["N", 0.8333, 0.1667, 0.4451], ["Ga", 0.0, 0.5, 0.4007], ["Ga", 0.1667, 0.8333, 0.4007], ["Ga", 0.0, 0.0, 0.4007], ["Ga", 0.1667, 0.3333, 0.4007], ["Ga", 0.3333, 0.6667, 0.4007], ["Ga", 0.3333, 0.1667, 0.4007], ["Ga", 0.5, 0.5, 0.4007], ["Ga", 0.6667, 0.8333, 0.4007], ["Ga", 0.5, 0.0, 0.4007], ["Ga", 0.6667, 0.3333, 0.4007], ["Ga", 0.8333, 0.6667, 0.4007], ["Ga", 0.8333, 0.1667, 0.4007], ["N", 0.1667, 0.6667, 0.3862], ["N", 0.3333, 1.0, 0.3862], ["N", 0.1667, 0.1667, 0.3862], ["N", 0.3333, 0.5, 0.3862], ["N", 0.5, 0.8333, 0.3862], ["N", 0.5, 0.3333, 0.3862], ["N", 0.6667, 0.6667, 0.3862], ["N", 0.8333, 1.0, 0.3862], ["N", 0.6667, 0.1667, 0.3862], ["N", 0.8333, 0.5, 0.3862], ["N", 0.0, 0.8333, 0.3862], ["N", 1.0, 0.3333, 0.3862], ["H", 0.3333, 1.0, 0.3631], ["H", 0.1667, 0.1667, 0.3631], ["H", 0.3333, 0.5, 0.3631], ["H", 0.5, 0.8333, 0.3631], ["H", 0.6667, 0.6667, 0.3631], ["H", 0.6667, 0.1667, 0.3631], ["H", 0.8333, 0.5, 0.3631], ["H", 0.0, 0.8333, 0.3631], ["H", 1.0, 0.3333, 0.3631], ["Ga", 0.9975, 0.4965, 0.0011], ["Ga", 0.1607, 0.8337, 0.0005], ["Ga", 0.9956, 0.9926, 0.002], ["Ga", 0.1647, 0.3348, 0.0], ["Ga", 0.3314, 0.663, 0.999], ["Ga", 0.3397, 0.1674, 0.9984], ["Ga", 0.4972, 0.4955, 0.9989], ["Ga", 0.6661, 0.8271, 0.9994], ["Ga", 0.4911, 0.9879, 0.9989], ["Ga", 0.6635, 0.3313, 0.0006], ["Ga", 0.8285, 0.6601, 0.0001], ["Ga", 0.8253, 0.1608, 0.0022], ["N", 0.1666, 0.6673, 0.0132], ["N", 0.3302, 0.9978, 0.0148], ["N", 0.1679, 0.1653, 0.0122], ["N", 0.331, 0.4982, 0.0142], ["N", 0.499, 0.8272, 0.0136], ["N", 0.4975, 0.3322, 0.0147], ["N", 0.6631, 0.6604, 0.0146], ["N", 0.8283, 0.9941, 0.0156], ["N", 0.6559, 0.159, 0.0137], ["N", 0.8319, 0.4965, 0.0152], ["N", 0.9938, 0.8267, 0.0155], ["N", 0.9959, 0.3294, 0.0153], ["Ga", 0.1673, 0.6672, 0.0584], ["Ga", 0.3334, 0.0003, 0.0587], ["Ga", 0.1678, 0.1669, 0.0581], ["Ga", 0.3336, 0.5001, 0.0586], ["Ga", 0.5003, 0.8328, 0.0584], ["Ga", 0.4994, 0.3333, 0.0588], ["Ga", 0.6662, 0.6658, 0.0587], ["Ga", 0.8323, 0.9987, 0.0594], ["Ga", 0.6645, 0.1655, 0.0586], ["Ga", 0.8332, 0.4999, 0.0591], ["Ga", 0.9992, 0.8321, 0.0594], ["Ga", 0.9998, 0.333, 0.0593], ["N", 0.0, 0.5, 0.0734], ["N", 0.1667, 0.8333, 0.0734], ["N", 0.0, 0.0, 0.0734], ["N", 0.1667, 0.3333, 0.0734], ["N", 0.3333, 0.6667, 0.0734], ["N", 0.3333, 0.1667, 0.0734], ["N", 0.5, 0.5, 0.0734], ["N", 0.6667, 0.8333, 0.0734], ["N", 0.5, 0.0, 0.0734], ["N", 0.6667, 0.3333, 0.0734], ["N", 0.8333, 0.6667, 0.0734], ["N", 0.8333, 0.1667, 0.0734], ["Ga", 0.0, 0.5, 0.1178], ["Ga", 0.1667, 0.8333, 0.1178], ["Ga", 0.0, 0.0, 0.1178], ["Ga", 0.1667, 0.3333, 0.1178], ["Ga", 0.3333, 0.6667, 0.1178], ["Ga", 0.3333, 0.1667, 0.1178], ["Ga", 0.5, 0.5, 0.1178], ["Ga", 0.6667, 0.8333, 0.1178], ["Ga", 0.5, 0.0, 0.1178], ["Ga", 0.6667, 0.3333, 0.1178], ["Ga", 0.8333, 0.6667, 0.1178], ["Ga", 0.8333, 0.1667, 0.1178], ["N", 0.1667, 0.6667, 0.1323], ["N", 0.3333, 1.0, 0.1323], ["N", 0.1667, 0.1667, 0.1323], ["N", 0.3333, 0.5, 0.1323], ["N", 0.5, 0.8333, 0.1323], ["N", 0.5, 0.3333, 0.1323], ["N", 0.6667, 0.6667, 0.1323], ["N", 0.8333, 1.0, 0.1323], ["N", 0.6667, 0.1667, 0.1323], ["N", 0.8333, 0.5, 0.1323], ["N", 0.0, 0.8333, 0.1323], ["N", 1.0, 0.3333, 0.1323], ["Ga", 0.1667, 0.6667, 0.1767], ["Ga", 0.3333, 1.0, 0.1767], ["Ga", 0.1667, 0.1667, 0.1767], ["Ga", 0.3333, 0.5, 0.1767], ["Ga", 0.5, 0.8333, 0.1767], ["Ga", 0.5, 0.3333, 0.1767], ["Ga", 0.6667, 0.6667, 0.1767], ["Ga", 0.8333, 1.0, 0.1767], ["Ga", 0.6667, 0.1667, 0.1767], ["Ga", 0.8333, 0.5, 0.1767], ["Ga", 0.0, 0.8333, 0.1767], ["Ga", 1.0, 0.3333, 0.1767], ["N", 0.0, 0.5, 0.1912], ["N", 0.1667, 0.8333, 0.1912], ["N", 0.0, 0.0, 0.1912], ["N", 0.1667, 0.3333, 0.1912], ["N", 0.3333, 0.6667, 0.1912], ["N", 0.3333, 0.1667, 0.1912], ["N", 0.5, 0.5, 0.1912], ["N", 0.6667, 0.8333, 0.1912], ["N", 0.5, 0.0, 0.1912], ["N", 0.6667, 0.3333, 0.1912], ["N", 0.8333, 0.6667, 0.1912], ["N", 0.8333, 0.1667, 0.1912], ["Ga", 0.0, 0.5, 0.2356], ["Ga", 0.1667, 0.8333, 0.2356], ["Ga", 0.0, 0.0, 0.2356], ["Ga", 0.1667, 0.3333, 0.2356], ["Ga", 0.3333, 0.6667, 0.2356], ["Ga", 0.3333, 0.1667, 0.2356], ["Ga", 0.5, 0.5, 0.2356], ["Ga", 0.6667, 0.8333, 0.2356], ["Ga", 0.5, 0.0, 0.2356], ["Ga", 0.6667, 0.3333, 0.2356], ["Ga", 0.8333, 0.6667, 0.2356], ["Ga", 0.8333, 0.1667, 0.2356], ["N", 0.1667, 0.6667, 0.2501], ["N", 0.3333, 1.0, 0.2501], ["N", 0.1667, 0.1667, 0.2501], ["N", 0.3333, 0.5, 0.2501], ["N", 0.5, 0.8333, 0.2501], ["N", 0.5, 0.3333, 0.2501], ["N", 0.6667, 0.6667, 0.2501], ["N", 0.8333, 1.0, 0.2501], ["N", 0.6667, 0.1667, 0.2501], ["N", 0.8333, 0.5, 0.2501], ["N", 0.0, 0.8333, 0.2501], ["N", 1.0, 0.3333, 0.2501], ["H", 0.3333, 1.0, 0.2733], ["H", 0.1667, 0.1667, 0.2733], ["H", 0.3333, 0.5, 0.2733], ["H", 0.5, 0.8333, 0.2733], ["H", 0.6667, 0.6667, 0.2733], ["H", 0.6667, 0.1667, 0.2733], ["H", 0.8333, 0.5, 0.2733], ["H", 0.0, 0.8333, 0.2733], ["H", 1.0, 0.3333, 0.2733], ["O", 0.947, 0.2114, 0.7286], ["O", 0.3328, 0.4265, 0.8282], ["Be", 0.1931, 0.5046, 0.6909], ["O", 0.9346, 0.9007, 0.8545], ["Be", 0.3608, 0.6701, 0.8783], ["Be", 0.8826, 0.3225, 0.8946], ["O", 0.9059, 0.0104, 0.9083], ["O", 0.7145, 0.5308, 0.8427], ["O", 0.998, 0.6899, 0.8482], ["O", 0.0053, 0.0715, 0.6738], ["Be", 0.3573, 0.4052, 0.6905], ["Hf", 0.3856, 0.0805, 0.8612], ["O", 0.4956, 0.4919, 0.674], ["Be", 0.8865, 0.9083, 0.8203], ["Hf", 0.8496, 0.0192, 0.7086], ["O", 0.5091, 0.4983, 0.8685], ["Be", 0.606, 0.8082, 0.8788], ["Hf", 0.8371, 0.4986, 0.9313], ["O", 0.0154, 0.7762, 0.7799], ["Be", 0.1237, 0.6657, 0.8435], ["Hf", 0.6567, 0.343, 0.8117], ["Hf", 0.6554, 0.7927, 0.7667], ["Hf", 0.8069, 0.2921, 0.7121], ["O", 0.8421, 0.5134, 0.7993], ["O", 0.4883, 0.0628, 0.9004], ["Hf", 0.0414, 0.9515, 0.7583], ["O", 0.1889, 0.6763, 0.8128], ["O", 0.6792, 0.8663, 0.6762], ["O", 0.1074, 0.1889, 0.8567], ["Be", 0.0908, 0.5271, 0.7431], ["Be", 0.1418, 0.1235, 0.6919], ["O", 0.9668, 0.9821, 0.9605], ["O", 0.9747, 0.7721, 0.9093], ["Hf", 0.549, 0.2527, 0.9223], ["O", 0.6581, 0.7924, 0.9574], ["O", 0.1644, 0.8905, 0.9599], ["O", 0.9305, 0.8898, 0.7156], ["Be", 0.0183, 0.8251, 0.8685], ["Hf", 0.838, 0.8223, 0.93], ["O", 0.6669, 0.4649, 0.9065], ["O", 0.1892, 0.4864, 0.7274], ["Be", 0.3579, 0.7955, 0.9369], ["O", 0.6637, 0.7332, 0.9014], ["Be", 0.0609, 0.6601, 0.6908], ["O", 0.717, 0.1838, 0.75], ["O", 0.7594, 0.2297, 0.8106], ["O", 0.8109, 0.1567, 0.68], ["O", 0.6474, 0.9408, 0.73], ["O", 0.0474, 0.2934, 0.783], ["O", 0.8507, 0.237, 0.8645], ["O", 0.2339, 0.6832, 0.8676], ["O", 0.1985, 0.9114, 0.8746], ["O", 0.3321, 0.6469, 0.6774], ["O", 0.9559, 0.6631, 0.7125], ["Hf", 0.497, 0.6386, 0.9319], ["Hf", 0.6212, 0.5592, 0.7124], ["Be", 0.3494, 0.3165, 0.808], ["O", 0.2093, 0.366, 0.6785], ["Hf", 0.4048, 0.7969, 0.8146], ["O", 0.4807, 0.4911, 0.9573], ["Hf", 0.5, 0.808, 0.6995], ["O", 0.3806, 0.8621, 0.7268], ["Be", 0.8997, 0.7553, 0.7011], ["O", 0.0514, 0.5183, 0.6795], ["O", 0.1422, 0.343, 0.958], ["O", 0.7761, 0.6677, 0.6791], ["O", 0.5247, 0.4166, 0.7975], ["O", 0.2753, 0.1256, 0.6766], ["Be", 0.8666, 0.6031, 0.8298], ["O", 0.4573, 0.1375, 0.7272], ["O", 0.3104, 0.519, 0.899], ["Hf", 0.3177, 0.9868, 0.6989], ["O", 0.9777, 0.497, 0.9011], ["O", 0.4881, 0.7176, 0.8524], ["O", 0.0549, 0.0149, 0.8021], ["O", 0.4558, 0.7982, 0.9061], ["Be", 0.3246, 0.9934, 0.955], ["O", 0.47, 0.9657, 0.6758], ["Hf", 0.8509, 0.1499, 0.7831], ["O", 0.7548, 0.6826, 0.7486], ["Hf", 0.306, 0.346, 0.8701], ["O", 0.136, 0.1322, 0.7272], ["O", 0.1318, 0.6688, 0.7553], ["O", 0.8573, 0.9781, 0.7604], ["Hf", 0.1315, 0.4961, 0.9266], ["O", 0.3252, 0.8814, 0.7807], ["O", 0.5911, 0.9329, 0.7876], ["Be", 0.1389, 0.1079, 0.8297], ["O", 0.6744, 0.9683, 0.8772], ["O", 0.7061, 0.3412, 0.681], ["O", 0.6612, 0.4291, 0.7394], ["O", 0.3326, 0.6516, 0.9549], ["O", 0.9301, 0.445, 0.7407], ["O", 0.7486, 0.2901, 0.9144], ["Hf", 0.5201, 0.0255, 0.7584], ["O", 0.0006, 0.5059, 0.959], ["Be", 0.6438, 0.4989, 0.8747], ["Hf", 0.8859, 0.5969, 0.7563], ["Hf", 0.9765, 0.1592, 0.9413], ["O", 0.7371, 0.7645, 0.8076], ["O", 0.6726, 0.3632, 0.9599], ["O", 0.2854, 0.2659, 0.7753], ["Hf", 0.4612, 0.2893, 0.7539], ["O", 0.4214, 0.9295, 0.9587], ["O", 0.0157, 0.2991, 0.9079], ["O", 0.1914, 0.9232, 0.7355], ["O", 0.8364, 0.6633, 0.9579], ["Be", 0.1477, 0.7455, 0.7875], ["O", 0.3089, 0.1825, 0.833], ["O", 0.5145, 0.1819, 0.7844], ["Hf", 0.1581, 0.3071, 0.7472], ["O", 0.8472, 0.0376, 0.8209], ["O", 0.5389, 0.6765, 0.7266], ["O", 0.392, 0.1537, 0.9572], ["Be", 0.2178, 0.7887, 0.8873], ["O", 0.6023, 0.2375, 0.8508], ["O", 0.4357, 0.9511, 0.8411], ["O", 0.4008, 0.3896, 0.723], ["O", 0.1599, 0.8081, 0.6763], ["O", 0.3889, 0.2378, 0.8922], ["O", 0.2042, 0.7455, 0.9214], ["Be", 0.2493, 0.8222, 0.7479], ["Hf", 0.8943, 0.0771, 0.8653], ["Be", 0.5496, 0.9636, 0.8944], ["O", 0.8195, 0.1473, 0.961], ["Be", 0.1016, 0.8001, 0.931], ["O", 0.476, 0.6674, 0.7921], ["Hf", 0.5512, 0.5906, 0.8258], ["Be", 0.7249, 0.201, 0.8453]]}, "structure_after_r2scan": {"lattice_angstrom": [[9.567, 5.524, 0.0], [-9.567, 5.524, 0.0], [0.0, 0.0, 44.094]], "sites_fractional": [["Ga", 0.0037, 0.5005, 0.6376], ["Ga", 0.1649, 0.8301, 0.6349], ["Ga", 0.0011, 0.0089, 0.6349], ["Ga", 0.1697, 0.3352, 0.6368], ["Ga", 0.3335, 0.6651, 0.635], ["Ga", 0.3298, 0.1654, 0.6349], ["Ga", 0.5009, 0.5009, 0.6327], ["Ga", 0.6709, 0.8374, 0.6348], ["Ga", 0.5005, 0.0001, 0.6344], ["Ga", 0.6743, 0.3349, 0.6403], ["Ga", 0.8251, 0.667, 0.6382], ["Ga", 0.8298, 0.1638, 0.6376], ["N", 0.1668, 0.6651, 0.621], ["N", 0.3309, 0.999, 0.6213], ["N", 0.1697, 0.1722, 0.6202], ["N", 0.333, 0.4999, 0.6202], ["N", 0.5002, 0.8323, 0.6211], ["N", 0.504, 0.3305, 0.623], ["N", 0.6664, 0.6692, 0.6205], ["N", 0.8337, 0.0032, 0.6204], ["N", 0.6668, 0.1684, 0.622], ["N", 0.8375, 0.5055, 0.6237], ["N", 0.9968, 0.835, 0.6235], ["N", 0.9998, 0.3324, 0.6234], ["Ga", 0.1664, 0.6658, 0.5772], ["Ga", 0.3331, 0.9999, 0.5771], ["Ga", 0.1673, 0.1681, 0.5768], ["Ga", 0.3326, 0.4997, 0.5768], ["Ga", 0.5, 0.8329, 0.5772], ["Ga", 0.5014, 0.3321, 0.578], ["Ga", 0.6674, 0.6676, 0.5768], ["Ga", 0.8332, 0.001, 0.577], ["Ga", 0.6673, 0.1678, 0.5779], ["Ga", 0.8339, 0.5008, 0.5787], ["Ga", 0.9987, 0.8332, 0.5782], ["Ga", 0.9999, 0.333, 0.5784], ["N", 0.0, 0.5, 0.5629], ["N", 0.1667, 0.8333, 0.5629], ["N", 0.0, 0.0, 0.5629], ["N", 0.1667, 0.3333, 0.5629], ["N", 0.3333, 0.6667, 0.5629], ["N", 0.3333, 0.1667, 0.5629], ["N", 0.5, 0.5, 0.5629], ["N", 0.6667, 0.8333, 0.5629], ["N", 0.5, 0.0, 0.5629], ["N", 0.6667, 0.3333, 0.5629], ["N", 0.8333, 0.6667, 0.5629], ["N", 0.8333, 0.1667, 0.5629], ["Ga", 0.0, 0.5, 0.5185], ["Ga", 0.1667, 0.8333, 0.5185], ["Ga", 0.0, 0.0, 0.5185], ["Ga", 0.1667, 0.3333, 0.5185], ["Ga", 0.3333, 0.6667, 0.5185], ["Ga", 0.3333, 0.1667, 0.5185], ["Ga", 0.5, 0.5, 0.5185], ["Ga", 0.6667, 0.8333, 0.5185], ["Ga", 0.5, 0.0, 0.5185], ["Ga", 0.6667, 0.3333, 0.5185], ["Ga", 0.8333, 0.6667, 0.5185], ["Ga", 0.8333, 0.1667, 0.5185], ["N", 0.1667, 0.6667, 0.504], ["N", 0.3333, 1.0, 0.504], ["N", 0.1667, 0.1667, 0.504], ["N", 0.3333, 0.5, 0.504], ["N", 0.5, 0.8333, 0.504], ["N", 0.5, 0.3333, 0.504], ["N", 0.6667, 0.6667, 0.504], ["N", 0.8333, 1.0, 0.504], ["N", 0.6667, 0.1667, 0.504], ["N", 0.8333, 0.5, 0.504], ["N", 0.0, 0.8333, 0.504], ["N", 1.0, 0.3333, 0.504], ["Ga", 0.1667, 0.6667, 0.4596], ["Ga", 0.3333, 1.0, 0.4596], ["Ga", 0.1667, 0.1667, 0.4596], ["Ga", 0.3333, 0.5, 0.4596], ["Ga", 0.5, 0.8333, 0.4596], ["Ga", 0.5, 0.3333, 0.4596], ["Ga", 0.6667, 0.6667, 0.4596], ["Ga", 0.8333, 1.0, 0.4596], ["Ga", 0.6667, 0.1667, 0.4596], ["Ga", 0.8333, 0.5, 0.4596], ["Ga", 0.0, 0.8333, 0.4596], ["Ga", 1.0, 0.3333, 0.4596], ["N", 0.0, 0.5, 0.4451], ["N", 0.1667, 0.8333, 0.4451], ["N", 0.0, 0.0, 0.4451], ["N", 0.1667, 0.3333, 0.4451], ["N", 0.3333, 0.6667, 0.4451], ["N", 0.3333, 0.1667, 0.4451], ["N", 0.5, 0.5, 0.4451], ["N", 0.6667, 0.8333, 0.4451], ["N", 0.5, 0.0, 0.4451], ["N", 0.6667, 0.3333, 0.4451], ["N", 0.8333, 0.6667, 0.4451], ["N", 0.8333, 0.1667, 0.4451], ["Ga", 0.0, 0.5, 0.4007], ["Ga", 0.1667, 0.8333, 0.4007], ["Ga", 0.0, 0.0, 0.4007], ["Ga", 0.1667, 0.3333, 0.4007], ["Ga", 0.3333, 0.6667, 0.4007], ["Ga", 0.3333, 0.1667, 0.4007], ["Ga", 0.5, 0.5, 0.4007], ["Ga", 0.6667, 0.8333, 0.4007], ["Ga", 0.5, 0.0, 0.4007], ["Ga", 0.6667, 0.3333, 0.4007], ["Ga", 0.8333, 0.6667, 0.4007], ["Ga", 0.8333, 0.1667, 0.4007], ["N", 0.1667, 0.6667, 0.3862], ["N", 0.3333, 1.0, 0.3862], ["N", 0.1667, 0.1667, 0.3862], ["N", 0.3333, 0.5, 0.3862], ["N", 0.5, 0.8333, 0.3862], ["N", 0.5, 0.3333, 0.3862], ["N", 0.6667, 0.6667, 0.3862], ["N", 0.8333, 1.0, 0.3862], ["N", 0.6667, 0.1667, 0.3862], ["N", 0.8333, 0.5, 0.3862], ["N", 0.0, 0.8333, 0.3862], ["N", 1.0, 0.3333, 0.3862], ["H", 0.3333, 1.0, 0.3631], ["H", 0.1667, 0.1667, 0.3631], ["H", 0.3333, 0.5, 0.3631], ["H", 0.5, 0.8333, 0.3631], ["H", 0.6667, 0.6667, 0.3631], ["H", 0.6667, 0.1667, 0.3631], ["H", 0.8333, 0.5, 0.3631], ["H", 0.0, 0.8333, 0.3631], ["H", 1.0, 0.3333, 0.3631], ["Ga", 0.0008, 0.5004, 0.001], ["Ga", 0.1649, 0.8379, 0.0011], ["Ga", 0.9984, 0.9951, 0.0026], ["Ga", 0.1682, 0.3379, 0.0004], ["Ga", 0.3351, 0.6663, 0.9989], ["Ga", 0.3434, 0.1703, 0.9985], ["Ga", 0.5005, 0.4986, 0.999], ["Ga", 0.6691, 0.8295, 0.9996], ["Ga", 0.4953, 0.9913, 0.9992], ["Ga", 0.6676, 0.3358, 0.0003], ["Ga", 0.8298, 0.6622, 0.0014], ["Ga", 0.8289, 0.1639, 0.0018], ["N", 0.1705, 0.6706, 0.0135], ["N", 0.3346, 0.0013, 0.0152], ["N", 0.1711, 0.1681, 0.0125], ["N", 0.3342, 0.5015, 0.0143], ["N", 0.5021, 0.83, 0.0139], ["N", 0.501, 0.3353, 0.0148], ["N", 0.6644, 0.663, 0.0153], ["N", 0.8309, 0.997, 0.0157], ["N", 0.66, 0.1629, 0.0136], ["N", 0.8355, 0.4991, 0.0156], ["N", 0.9971, 0.8294, 0.016], ["N", 0.999, 0.3328, 0.0152], ["Ga", 0.1677, 0.6676, 0.0584], ["Ga", 0.3339, 0.0008, 0.0589], ["Ga", 0.1684, 0.1674, 0.0581], ["Ga", 0.334, 0.5006, 0.0586], ["Ga", 0.5005, 0.833, 0.0584], ["Ga", 0.4999, 0.3338, 0.0587], ["Ga", 0.666, 0.6661, 0.0589], ["Ga", 0.8322, 0.999, 0.0593], ["Ga", 0.665, 0.166, 0.0584], ["Ga", 0.8336, 0.4999, 0.0592], ["Ga", 0.9995, 0.8324, 0.0596], ["Ga", 0.9999, 0.3334, 0.0591], ["N", 0.0, 0.5, 0.0734], ["N", 0.1667, 0.8333, 0.0734], ["N", 0.0, 0.0, 0.0734], ["N", 0.1667, 0.3333, 0.0734], ["N", 0.3333, 0.6667, 0.0734], ["N", 0.3333, 0.1667, 0.0734], ["N", 0.5, 0.5, 0.0734], ["N", 0.6667, 0.8333, 0.0734], ["N", 0.5, 0.0, 0.0734], ["N", 0.6667, 0.3333, 0.0734], ["N", 0.8333, 0.6667, 0.0734], ["N", 0.8333, 0.1667, 0.0734], ["Ga", 0.0, 0.5, 0.1178], ["Ga", 0.1667, 0.8333, 0.1178], ["Ga", 0.0, 0.0, 0.1178], ["Ga", 0.1667, 0.3333, 0.1178], ["Ga", 0.3333, 0.6667, 0.1178], ["Ga", 0.3333, 0.1667, 0.1178], ["Ga", 0.5, 0.5, 0.1178], ["Ga", 0.6667, 0.8333, 0.1178], ["Ga", 0.5, 0.0, 0.1178], ["Ga", 0.6667, 0.3333, 0.1178], ["Ga", 0.8333, 0.6667, 0.1178], ["Ga", 0.8333, 0.1667, 0.1178], ["N", 0.1667, 0.6667, 0.1323], ["N", 0.3333, 1.0, 0.1323], ["N", 0.1667, 0.1667, 0.1323], ["N", 0.3333, 0.5, 0.1323], ["N", 0.5, 0.8333, 0.1323], ["N", 0.5, 0.3333, 0.1323], ["N", 0.6667, 0.6667, 0.1323], ["N", 0.8333, 1.0, 0.1323], ["N", 0.6667, 0.1667, 0.1323], ["N", 0.8333, 0.5, 0.1323], ["N", 0.0, 0.8333, 0.1323], ["N", 1.0, 0.3333, 0.1323], ["Ga", 0.1667, 0.6667, 0.1767], ["Ga", 0.3333, 1.0, 0.1767], ["Ga", 0.1667, 0.1667, 0.1767], ["Ga", 0.3333, 0.5, 0.1767], ["Ga", 0.5, 0.8333, 0.1767], ["Ga", 0.5, 0.3333, 0.1767], ["Ga", 0.6667, 0.6667, 0.1767], ["Ga", 0.8333, 1.0, 0.1767], ["Ga", 0.6667, 0.1667, 0.1767], ["Ga", 0.8333, 0.5, 0.1767], ["Ga", 0.0, 0.8333, 0.1767], ["Ga", 1.0, 0.3333, 0.1767], ["N", 0.0, 0.5, 0.1912], ["N", 0.1667, 0.8333, 0.1912], ["N", 0.0, 0.0, 0.1912], ["N", 0.1667, 0.3333, 0.1912], ["N", 0.3333, 0.6667, 0.1912], ["N", 0.3333, 0.1667, 0.1912], ["N", 0.5, 0.5, 0.1912], ["N", 0.6667, 0.8333, 0.1912], ["N", 0.5, 0.0, 0.1912], ["N", 0.6667, 0.3333, 0.1912], ["N", 0.8333, 0.6667, 0.1912], ["N", 0.8333, 0.1667, 0.1912], ["Ga", 0.0, 0.5, 0.2356], ["Ga", 0.1667, 0.8333, 0.2356], ["Ga", 0.0, 0.0, 0.2356], ["Ga", 0.1667, 0.3333, 0.2356], ["Ga", 0.3333, 0.6667, 0.2356], ["Ga", 0.3333, 0.1667, 0.2356], ["Ga", 0.5, 0.5, 0.2356], ["Ga", 0.6667, 0.8333, 0.2356], ["Ga", 0.5, 0.0, 0.2356], ["Ga", 0.6667, 0.3333, 0.2356], ["Ga", 0.8333, 0.6667, 0.2356], ["Ga", 0.8333, 0.1667, 0.2356], ["N", 0.1667, 0.6667, 0.2501], ["N", 0.3333, 1.0, 0.2501], ["N", 0.1667, 0.1667, 0.2501], ["N", 0.3333, 0.5, 0.2501], ["N", 0.5, 0.8333, 0.2501], ["N", 0.5, 0.3333, 0.2501], ["N", 0.6667, 0.6667, 0.2501], ["N", 0.8333, 1.0, 0.2501], ["N", 0.6667, 0.1667, 0.2501], ["N", 0.8333, 0.5, 0.2501], ["N", 0.0, 0.8333, 0.2501], ["N", 1.0, 0.3333, 0.2501], ["H", 0.3333, 1.0, 0.2733], ["H", 0.1667, 0.1667, 0.2733], ["H", 0.3333, 0.5, 0.2733], ["H", 0.5, 0.8333, 0.2733], ["H", 0.6667, 0.6667, 0.2733], ["H", 0.6667, 0.1667, 0.2733], ["H", 0.8333, 0.5, 0.2733], ["H", 0.0, 0.8333, 0.2733], ["H", 1.0, 0.3333, 0.2733], ["O", 0.9733, 0.2311, 0.7222], ["O", 0.3418, 0.4417, 0.8281], ["Be", 0.1974, 0.5108, 0.6914], ["O", 0.9457, 0.911, 0.8542], ["Be", 0.3713, 0.6853, 0.8783], ["Be", 0.892, 0.3333, 0.8953], ["O", 0.9229, 0.0154, 0.9085], ["O", 0.724, 0.5502, 0.8433], ["O", 0.0086, 0.7027, 0.8465], ["O", 0.011, 0.0742, 0.6736], ["Be", 0.3596, 0.4107, 0.6905], ["Hf", 0.3941, 0.0945, 0.8626], ["O", 0.498, 0.4952, 0.6739], ["Be", 0.8962, 0.9208, 0.8207], ["Hf", 0.8574, 0.0298, 0.7082], ["O", 0.516, 0.5098, 0.8689], ["Be", 0.6134, 0.8207, 0.8806], ["Hf", 0.8496, 0.5165, 0.9307], ["O", 0.0125, 0.7767, 0.7788], ["Be", 0.1383, 0.6829, 0.8433], ["Hf", 0.6625, 0.3558, 0.8126], ["Hf", 0.6649, 0.8091, 0.7667], ["Hf", 0.8391, 0.3126, 0.7101], ["O", 0.8465, 0.5251, 0.7993], ["O", 0.4946, 0.0734, 0.9014], ["Hf", 0.0498, 0.9608, 0.7583], ["O", 0.2053, 0.7052, 0.8128], ["O", 0.6809, 0.8664, 0.6762], ["O", 0.1165, 0.2011, 0.8559], ["Be", 0.1036, 0.543, 0.7445], ["Be", 0.146, 0.1245, 0.6921], ["O", 0.9719, 0.9847, 0.9614], ["O", 0.9725, 0.7524, 0.9148], ["Hf", 0.5605, 0.268, 0.9227], ["O", 0.6628, 0.7969, 0.9578], ["O", 0.1739, 0.8975, 0.9608], ["O", 0.9378, 0.8985, 0.7159], ["Be", 0.0381, 0.8452, 0.8621], ["Hf", 0.8456, 0.8255, 0.9309], ["O", 0.6751, 0.4792, 0.9069], ["O", 0.1971, 0.4991, 0.7276], ["Be", 0.3682, 0.8031, 0.9372], ["O", 0.6732, 0.7422, 0.9017], ["Be", 0.0629, 0.6638, 0.6917], ["O", 0.7449, 0.2009, 0.7482], ["O", 0.7697, 0.2472, 0.8122], ["O", 0.8104, 0.1554, 0.679], ["O", 0.6541, 0.9508, 0.7292], ["O", 0.0497, 0.2996, 0.7807], ["O", 0.8589, 0.2473, 0.8653], ["O", 0.2429, 0.697, 0.868], ["O", 0.2019, 0.9204, 0.8746], ["O", 0.3332, 0.6524, 0.6774], ["O", 0.962, 0.6725, 0.7136], ["Hf", 0.5043, 0.6433, 0.9316], ["Hf", 0.6199, 0.5724, 0.7123], ["Be", 0.3602, 0.3329, 0.8078], ["O", 0.2131, 0.3732, 0.6785], ["Hf", 0.4225, 0.8251, 0.8135], ["O", 0.4852, 0.4961, 0.9575], ["Hf", 0.5029, 0.8154, 0.6991], ["O", 0.3912, 0.8746, 0.7267], ["Be", 0.9048, 0.7632, 0.7015], ["O", 0.0468, 0.5166, 0.6805], ["O", 0.1493, 0.3479, 0.9585], ["O", 0.7816, 0.6744, 0.6794], ["O", 0.531, 0.4296, 0.7979], ["O", 0.2787, 0.1281, 0.6766], ["Be", 0.8722, 0.6172, 0.8292], ["O", 0.4645, 0.1487, 0.7265], ["O", 0.3174, 0.5296, 0.899], ["Hf", 0.321, 0.9912, 0.6998], ["O", 0.9909, 0.5054, 0.9011], ["O", 0.5, 0.733, 0.8533], ["O", 0.0636, 0.0226, 0.8023], ["O", 0.4663, 0.8081, 0.9065], ["Be", 0.3342, 0.0, 0.9549], ["O", 0.4718, 0.9712, 0.6754], ["Hf", 0.8533, 0.1572, 0.7861], ["O", 0.7572, 0.6964, 0.7478], ["Hf", 0.3138, 0.3586, 0.8698], ["O", 0.1477, 0.1389, 0.7273], ["O", 0.1582, 0.6863, 0.7569], ["O", 0.8686, 0.997, 0.7597], ["Hf", 0.1391, 0.5008, 0.9267], ["O", 0.3652, 0.9151, 0.7803], ["O", 0.62, 0.9624, 0.7874], ["Be", 0.1502, 0.1236, 0.8288], ["O", 0.6864, 0.9813, 0.8796], ["O", 0.7239, 0.3496, 0.6804], ["O", 0.6621, 0.444, 0.739], ["O", 0.3409, 0.6581, 0.9551], ["O", 0.9424, 0.462, 0.742], ["O", 0.7586, 0.3052, 0.9145], ["Hf", 0.5439, 0.0461, 0.7555], ["O", 0.0096, 0.5172, 0.9591], ["Be", 0.6539, 0.5176, 0.8753], ["Hf", 0.8749, 0.5978, 0.7556], ["Hf", 0.9865, 0.1632, 0.9417], ["O", 0.7484, 0.7797, 0.8072], ["O", 0.6819, 0.3747, 0.9601], ["O", 0.2915, 0.2746, 0.7758], ["Hf", 0.4652, 0.2975, 0.7538], ["O", 0.4308, 0.9364, 0.959], ["O", 0.0223, 0.3017, 0.9081], ["O", 0.2031, 0.9333, 0.7376], ["O", 0.8303, 0.665, 0.9601], ["Be", 0.1268, 0.7317, 0.7874], ["O", 0.3201, 0.1967, 0.8331], ["O", 0.5385, 0.2044, 0.7825], ["Hf", 0.1664, 0.3169, 0.7458], ["O", 0.8581, 0.049, 0.8227], ["O", 0.5375, 0.6865, 0.7274], ["O", 0.399, 0.1596, 0.9578], ["Be", 0.222, 0.7979, 0.8879], ["O", 0.6101, 0.2537, 0.8522], ["O", 0.451, 0.9691, 0.8429], ["O", 0.4006, 0.3997, 0.7233], ["O", 0.1624, 0.8105, 0.6769], ["O", 0.3954, 0.2499, 0.8929], ["O", 0.2167, 0.7567, 0.9219], ["Be", 0.271, 0.8407, 0.7507], ["Hf", 0.9059, 0.0906, 0.8669], ["Be", 0.5584, 0.9758, 0.8954], ["O", 0.8287, 0.1517, 0.9607], ["Be", 0.1099, 0.8003, 0.9333], ["O", 0.4886, 0.6909, 0.7928], ["Hf", 0.5593, 0.6062, 0.8263], ["Be", 0.7338, 0.2187, 0.8467]]}, "definitions": "The barrier for holes is the channel's valence edge less the insulator's, and that for electrons is the insulator's conduction edge less the channel's. By our own rule, the glass's valence edge passes over one filled level for every 20 anions, which in oxides usually puts it 0.2 to 0.7 eV under the highest, and with nitrogen can put it further. Its conduction edge passes over up to as many empty levels that are spread over fewer than ten atoms.", "run_times": ["r²SCAN and HSE06 on the channel's crystal (4 atoms): 11 s on 16 vCPUs (Intel Xeon).", "melt, quench and vibrations of the glass with PET-MAD, 6 runs (115 atoms): 3,082 to 3,896 s each on 4 vCPUs (AMD EPYC).", "r²SCAN relaxation of the glass in the DFT code, 6 runs (115 atoms): 161 to 520 s each on 16 vCPUs (AMD EPYC, Intel Xeon).", "levels of the glass in the DFT code, once with HSE06 and twice with dielectric-dependent PBE0, 6 runs (115 atoms): 367 to 739 s each on 16 vCPUs (AMD EPYC, Intel Xeon).", "melt and quench of the insulator on the channel with PET-MAD, 10 runs (297 atoms): 761 to 1,941 s each on 16 vCPUs (AMD EPYC, Intel Xeon).", "r²SCAN relaxation of the stack in the DFT code, 10 runs (387 atoms): 468 to 1,566 s each on 16 vCPUs (AMD EPYC, Intel Xeon)."]}